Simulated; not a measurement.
{"formula": "K3Ce2TmS6", "space_group": "C2/m", "property": "relaxed structure and formation energy", "method": {"name": "r²SCAN+rVV10", "program": "our DFT code", "known_error": "On compounds with a large volume per atom in our tests, it missed measured formation enthalpies by 0.06 eV per atom and volumes by 1.7% on average. Its competing phases and elements may have used any of our builds. Put on one zero, their energies agreed within 0.13 meV per atom in nine of ten, but about one magnetic run in fifty ended in another state."}, "notes": ["A learned potential took the relaxation's first steps, and DFT finished it. No distortion of lower symmetry was looked for, except any that an order of spins or orbitals brings, so the crystal may be unstable against one.", "The hull is built from a list of measured and predicted phases of these elements, in the same method. Most of those were relaxed by a learned potential and then loosely by DFT, which in a few left the potential's cell as it was.", "A label such as K1 counts that element's sites, in the structure's order.", "The formation energy is relative to bcc K, fcc Ce, hcp Tm (taken without spin, though weak 5d moments would lower that metal by about 25 meV per atom in r²SCAN with 4f frozen) and orthorhombic S₈.", "Our list of phases has no other structure of this formula, so none was compared.", "Tm is calculated as trivalent, with its 4f electrons held in the core, so their moment and levels are left out. Its PAW file is pslibrary's, regenerated with an added f projector that was set by agreement with VASP.", "Holding 4f in the core leaves false steps in formation energy from one lanthanide to the next. The energy above the hull mostly cancels these steps. r²SCAN leaves the 4f electron of trivalent Ce at the Fermi level, which can make an insulator a metal. A partly filled 4f shell has several states in r²SCAN, and a calculation can end in one that is up to 0.1 eV per atom above the lowest. A frozen 4f shell overstates the lanthanides' contraction. In our r²SCAN tests against measured cells, insulators' volumes were typically 2% too large with Pr or Nd and 1 to 2% too small with Dy to Tm, against 0.5% too large with Y, La or Lu. Tm's empty 4f level may really lie below the conduction band, and narrow the gap.", "Its gap is called direct or indirect in the zone of the magnetic cell, which is twice as large as the crystal's primitive cell and folds its bands.", "r²SCAN+rVV10 can choose the wrong magnetic order, or give one to a crystal that really has none.", "The moment on Ce is the spin alone, without the orbital moment, which opposes the spin and is usually larger."], "caution": "Some of these results are doubtful; see the notes after them.", "values": {"formation_energy_eV_per_atom": -2.157, "energy_above_hull_meV_per_atom": 9, "band_gap_eV": 0.85, "gap_is_direct": true, "least_direct_gap_eV": 0.85, "density_g_per_cm3": 3.91, "volume_Å3_per_atom": 26.84, "magnetic_order_without_the_4f_moments_of_Tm": "antiferromagnetic", "kind_of_order_is_decided_in_this_method": true, "net_moment_without_the_4f_moments_of_Tm_μB_per_formula_unit": 0.0, "dimensions_of_bonding": 3, "is_polar": false, "nearest_neighbours_Å": {"Tm–S": 2.74, "Ce–S": 2.86, "K–S": 3.16}, "neighbours": {"K1": "6 S (4 at 3.16 and 2 at 3.27 Å) [KS₆ octahedron, angles 78 to 102°]", "K2": "6 S (2 at 3.16, 2 at 3.17 and 2 at 3.26 Å) [KS₆ octahedron, angles 77 to 100°]", "Ce": "6 S at 2.86 Å [CeS₆ octahedron, angles 83 to 95°]", "Tm": "6 S at 2.74 Å [TmS₆ octahedron]", "S1": "1 Tm at 2.74 Å, 2 Ce at 2.86 Å and 3 K (2 at 3.17 and 1 at 3.27 Å)", "S2": "1 Tm at 2.74 Å, 2 Ce at 2.86 Å and 3 K (2 at 3.16 and 1 at 3.26 Å)"}, "lowest_mixture_of_other_formulas": [{"formula": "KCeS2", "space_group": "R-3m", "share_of_atoms": 0.667, "formation_energy_eV_per_atom": -2.144, "structure_is_from": "the Materials Project"}, {"formula": "KTmS2", "space_group": "R-3m", "share_of_atoms": 0.333, "formation_energy_eV_per_atom": -2.209}], "energy_above_that_mixture_meV_per_atom": 9}, "structure": {"cell": {"a": 7.158, "b": 12.398, "c": 7.643, "beta": 108.22}, "sites": [["K", "2a", 0, 0, 0], ["K", "4g", 0, 0.3318, 0], ["Ce", "4h", 0, 0.1665, 0.5], ["Tm", "2d", 0, 0.5, 0.5], ["S", "4i", 0.2493, 0, 0.7069], ["S", "8j", 0.2289, 0.34, 0.7069]], "relaxed_in": "r²SCAN+rVV10", "before_relaxation": {"source": "a calculated one from the Alexandria database", "space_group": "C2/m", "cell": {"a": 7.184, "b": 12.444, "c": 7.739, "beta": 108.05}, "sites": [["K", "2a", 0, 0, 0], ["K", "4g", 0, 0.3327, 0], ["Ce", "4h", 0, 0.1666, 0.5], ["Tm", "2d", 0, 0.5, 0.5], ["S", "4i", 0.2459, 0, 0.7034], ["S", "8j", 0.229, 0.3389, 0.7037]]}}, "notes_on_the_results": {"notes": ["Through its 6 S, Ce shares edges with 3 Ce and 3 Tm. Through its 6 S, Tm shares edges with 6 Ce. That count leaves out K.", "Beside the open 4f shell of trivalent Ce, the gap in r²SCAN+rVV10 usually opens at the 4f levels, and one of this size was typically a third of HSE06's in our tests."]}, "run_times": {"relaxation_and_ground_state": ["The learned potential PET-OMat, first guess at the structure, which DFT may not use (12 atoms): 10 s on 4 vCPUs (AMD EPYC).", "Our DFT code, r²SCAN+rVV10 single point, 4 runs (12 atoms, spin-polarised): from 24 s (36 k-points, light settings) to 54 s (30 k-points) on 4 vCPUs (AMD EPYC), summing to 2.5 min.", "Our DFT code, r²SCAN+rVV10 single point, 9 runs (spin-polarised): from 12 s to 2.1 min (both of those: 24 atoms, 20 k-points, light settings) on 16 vCPUs, summing to 6.2 min.", "Our DFT code, r²SCAN+rVV10 relaxation (12 atoms, 4×4×4 k-mesh, spin-polarised, 6 steps): 73 s on 16 vCPUs (AMD EPYC).", "Our DFT code, r²SCAN+rVV10 single point (12 atoms, 36 k-points, light settings): 8 s on 4 vCPUs (AMD EPYC).", "Our DFT code, r²SCAN+rVV10 single point, 3 runs (24 atoms, spin-polarised): from 11 s (18 k-points, light settings) to 54 s (90 k-points) on 16 vCPUs (AMD EPYC), summing to 76 s.", "Our DFT code, r²SCAN+rVV10 single point with band energies, 2 runs (24 atoms, 90 k-points, spin-polarised): 61 s (bands at 36 k-points) and 74 s (bands at 129 k-points) on 16 vCPUs (AMD EPYC).", "Together these used 3.1 vCPU-hours."]}}